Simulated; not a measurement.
{"formula": "LaRhZnSi2", "space_group": "I-4m2", "property": "plasma frequency and Fermi velocity", "method": {"name": "r²SCAN", "program": "The DFT code and BoltzTraP2 26.3.1", "known_error": "In our tests on 28 metals, its plasma frequencies missed the measured ones by 13% in the median and were mostly too high, most of all in the magnets Fe and FeSn, at 1.7 and 2.6 times the measured."}, "notes": ["BoltzTraP2 interpolated the bands from 210 irreducible k-points. The sums over the Fermi surface are at 300 K, without spin–orbit coupling. The plasma frequency is Drude's, unscreened. All electrons are taken to have one mean free path λ, which isn't calculated. Correlations that make electrons heavier are left out."], "structure": {"cell": {"a": 4.159, "c": 10.31}, "sites": [["La", "2a", 0, 0, 0], ["Rh", "2c", 0, 0.5, 0.25], ["Zn", "2d", 0, 0.5, 0.75], ["Si", "4e", 0, 0, 0.3797]], "relaxed_in": "r²SCAN", "starting_structure": "a calculated one, made by putting other elements into a structure from the Materials Project or the Crystallography Open Database and relaxing it with the learned potential PET-OMat"}, "values": {"plasma_frequency_eV": 4.04, "rms_fermi_velocity_1e5_m_per_s": 5.06, "resistivity_times_mean_free_path_1e-16_ohm_m2": 15.9, "lowest_plasma_frequency_eV": 3.74, "highest_plasma_frequency_eV": 4.58, "resistivity_times_mean_free_path_along_best_axis_1e-16_ohm_m2": 12.2, "resistivity_times_mean_free_path_along_worst_axis_1e-16_ohm_m2": 18.8}, "ground_state": {"method": "r²SCAN", "program": "dft", "energy_above_hull_meV_per_atom": 34, "magnetic_order": "none"}, "notes_on_the_results": {"notes": ["The plasma frequency is 3.74 eV in the ab plane and 4.58 along c, with a root mean square of 4.04. On their own k-mesh, these sums have 0.44 states per eV and atom at the Fermi level.", "The resistivity times λ is 18.8 × 10⁻¹⁶ Ω m² in the ab plane and 12.2 along c, with a harmonic mean of 15.9."]}, "run_times": {"this_property": ["r²SCAN single point with band energies, 3 runs (5 atoms, 512 k-points): from 15 s (bands at 89 k-points) to 24 s (bands at 320 k-points) on 4 vCPUs (AMD EPYC), summing to 60 s.", "BoltzTraP2, band interpolation and Boltzmann transport, 2 runs (5 atoms, 3 bands): 6 s (89 irreducible k-points) and 6 s (210 irreducible k-points) on 4 vCPUs (AMD EPYC).", "Together these used 4.8 vCPU-minutes."]}}